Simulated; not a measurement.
{"formula": "C4H10SeSn", "space_group": "P2_1/c", "property": "band gap", "method": {"name": "HSE06, without phonons or spin–orbit coupling, but for the values that name the coupling", "program": "dft", "known_error": "In our tests on crystals of molecules or rare-gas atoms, HSE06's gap was 2 to 4.6 eV narrower than our G₀W₀'s and 3.8 narrower than one measured band gap, though 0.3 above one edge of absorption."}, "notes": ["HSE06's band edges were sought on its k-mesh, at points where the ground state's bands lie at or near their edges, and where its own levels pointed to a narrower gap. So a place that symmetry doesn't fix is usually taken from those bands, and is only rough.", "The change that spin–orbit coupling makes to the gap is from HSE06 made self-consistent with it.", "Coordinates of k are in the reciprocal axes of the conventional cell."], "structure": {"cell": {"a": 9.046, "b": 11.077, "c": 6.801, "beta": 83.99}, "sites": [["Sn", "4e", 0.236, 0.0219, 0.1798], ["C", "4e", 0.0045, 0.0748, 0.2198], ["C", "4e", 0.2759, 0.6532, 0.8003], ["C", "4e", 0.2925, 0.0091, 0.8584], ["C", "4e", 0.3705, 0.1617, 0.2904], ["H", "4e", -0.0133, 0.1473, 0.328], ["H", "4e", 0.0223, 0.6082, 0.4237], ["H", "4e", 0.1711, 0.7019, 0.83], ["H", "4e", 0.3262, 0.6428, 0.9381], ["H", "4e", 0.2965, 0.2285, 0.3661], ["H", "4e", 0.3237, 0.583, 0.315], ["H", "4e", 0.3498, 0.7049, 0.6949], ["H", "4e", 0.386, 0.0687, 0.8119], ["H", "4e", 0.4403, 0.2051, 0.1702], ["H", "4e", 0.4403, 0.123, 0.3957], ["Se", "4e", 0.131, 0.0585, 0.7049]], "relaxed_in": "r²SCAN+rVV10", "starting_structure": "a measured one from the Crystallography Open Database"}, "values": {"band_gap_eV": 4.11, "gap_type": "direct", "valence_top_at": "near k = (0.18, 0, −0.03)", "conduction_bottom_at": "near k = (0.18, 0, −0.03)", "least_direct_gap_eV": 4.11, "band_gap_with_spin_orbit_eV": 4.11, "gap_type_with_spin_orbit": "indirect, but nearly direct", "least_direct_gap_with_spin_orbit_eV": 4.12}, "ground_state": {"method": "r²SCAN+rVV10", "program": "dft", "energy_above_hull_meV_per_atom": 240, "band_gap_eV": 3.28, "band_gap_with_spin_orbit_eV": 3.28, "magnetic_order": "none"}, "notes_on_the_results": {"notes": ["The valence bands are as high at Γ, to within 0.01 eV.", "The remaining notes are on the crystal's structure and ground state.", "Its volume ends 5% smaller than in the measured structure from which it began. The calculation leaves out thermal and zero-point expansion."]}, "run_times": {"this_property": ["HSE06 single point with band energies (64 atoms, 12 k-points, bands at 8 k-points): 35 s on 32 vCPUs (Intel Xeon).", "HSE06 single point with band energies (64 atoms, 6 k-points, bands at 2 k-points): 33 s on 16 vCPUs (Intel Xeon).", "HSE06+SOC single point with band energies (64 atoms, 6 k-points, bands at 2 k-points): 1.9 min on 32 vCPUs (Intel Xeon).", "Together these used 87 vCPU-minutes."]}}